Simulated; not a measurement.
{"series": "on hydroxylated monoclinic HfO₂(-111), with 2.3 terminal OH and 2.3 bridging OH per nm²: Zr(NMe₂)₄ loses one NMe₂ after another, the first as it arrives from the gas", "what_changes": "the number of ligands already lost", "about": "These values are gathered from the members' own records, and the series may have further members that aren't given here. A pair of members is compared in the methods that have both. The methods disagree on it if two put it in opposite orders, each by more than any stated margin, and it's otherwise too close to tell if one is within that margin. Signs are counted likewise. A percentage is null where the mean size is within the margin. Agreement between methods doesn't show that they're right.", "quantities": [{"quantity": "the barrier from the lowest earlier minimum on the surface to the saddle, in eV", "methods_and_checks": ["Plane-wave PAW DFT on slabs in the DFT code, with no zero-point terms. A learned potential proposed the structures, r²SCAN+rVV10 converged them, and any other method is a single point on those. This sort of step missed our check against measurements. Against 4 measured apparent activation energies, of silanes with silica's OH and of water with Al–CH₃, with zero-point terms added, r²SCAN+rVV10 was off by 0.27 eV on average (31% of their mean size), and too low in 2. On the same structures the error was 0.26 eV (30%) in HSE06-D3(BJ), 0.28 eV (33%) in rev-vdW-DF2, 0.48 eV (56%) in RPBE. Of 5 differences over 0.3 eV between those cases, r²SCAN+rVV10 had the right sign in 3, and was off by 0.45 eV (55%) on average. One reference was measured in supercritical CO₂, and one is our slope through two measured rates. No barrier of a metal precursor, or on a nitride, was checked. As a rough test of energies, one molecule's ligand exchanges in r²SCAN+rVV10 released this share of a whole cycle's measured heat, which includes the film's condensation: 72% for Al₂O₃. RPBE has no dispersion term, so can put a state that dispersion binds, as it does a large adsorbed molecule, far too high. The methods' agreement is therefore also counted without it."], "members": [{"member": "0", "note": "Its own record lists a doubt. DFT also found a path with no barrier, whose end or products lie higher.", "r²SCAN+rVV10": 0.04, "HSE06-D3(BJ)": 0.06, "rev-vdW-DF2": 0.03, "RPBE": 0.05, "ωB97M-V": 0.11}, {"member": "1", "note": "Its own record lists a doubt. Its largest rise ends at a product far above its lowest.", "r²SCAN+rVV10": 1.24, "HSE06-D3(BJ)": 1.27, "rev-vdW-DF2": 1.17, "RPBE": 1.35, "ωB97M-V": 1.41}], "agreement": {"margin": 0.03, "all methods but RPBE": {"on_each_member's_sign": {"agree": 1, "disagree": 0, "too_close_to_tell": 1}, "on_each_pair's_order": {"agree": 1, "disagree": 0}}, "all methods": {"on_each_member's_sign": {"agree": 1, "disagree": 0, "too_close_to_tell": 1}, "on_each_pair's_order": {"agree": 1, "disagree": 0}}, "HSE06-D3(BJ) against r²SCAN+rVV10": {"on_each_member's_sign": {"agree": 2, "disagree": 0}, "on_each_pair's_order": {"agree": 1, "disagree": 0}, "mean_difference": 0.025, "mean_absolute_difference_as_percent_of_the_mean_size": 3.9, "mean_absolute_difference_in_changes_between_members_as_percent_of_their_mean_size": 0.8}, "rev-vdW-DF2 against r²SCAN+rVV10": {"on_each_member's_sign": {"agree": 1, "disagree": 0, "too_close_to_tell": 1}, "on_each_pair's_order": {"agree": 1, "disagree": 0}, "mean_difference": -0.04, "mean_absolute_difference_as_percent_of_the_mean_size": 6.3, "mean_absolute_difference_in_changes_between_members_as_percent_of_their_mean_size": 5.0}, "ωB97M-V against r²SCAN+rVV10": {"on_each_member's_sign": {"agree": 2, "disagree": 0}, "on_each_pair's_order": {"agree": 1, "disagree": 0}, "mean_difference": 0.12, "mean_absolute_difference_as_percent_of_the_mean_size": 18.7, "mean_absolute_difference_in_changes_between_members_as_percent_of_their_mean_size": 8.3}, "RPBE against r²SCAN+rVV10": {"on_each_member's_sign": {"agree": 2, "disagree": 0}, "on_each_pair's_order": {"agree": 1, "disagree": 0}, "mean_difference": 0.06, "mean_absolute_difference_as_percent_of_the_mean_size": 9.4, "mean_absolute_difference_in_changes_between_members_as_percent_of_their_mean_size": 8.3}}}, {"quantity": "the reaction energy, in eV", "methods_and_checks": ["Plane-wave PAW DFT on slabs in the DFT code, with no zero-point terms. A learned potential proposed the structures, r²SCAN+rVV10 converged them, and any other method is a single point on those. This sort of step missed our check against measurements. Against 4 measured apparent activation energies, of silanes with silica's OH and of water with Al–CH₃, with zero-point terms added, r²SCAN+rVV10 was off by 0.27 eV on average (31% of their mean size), and too low in 2. On the same structures the error was 0.26 eV (30%) in HSE06-D3(BJ), 0.28 eV (33%) in rev-vdW-DF2, 0.48 eV (56%) in RPBE. Of 5 differences over 0.3 eV between those cases, r²SCAN+rVV10 had the right sign in 3, and was off by 0.45 eV (55%) on average. One reference was measured in supercritical CO₂, and one is our slope through two measured rates. No barrier of a metal precursor, or on a nitride, was checked. As a rough test of energies, one molecule's ligand exchanges in r²SCAN+rVV10 released this share of a whole cycle's measured heat, which includes the film's condensation: 72% for Al₂O₃. RPBE has no dispersion term, so can put a state that dispersion binds, as it does a large adsorbed molecule, far too high. The methods' agreement is therefore also counted without it."], "members": [{"member": "0", "note": "Its own record lists a doubt.", "r²SCAN+rVV10": -3.56, "HSE06-D3(BJ)": -3.72, "rev-vdW-DF2": -3.0, "RPBE": -0.91, "ωB97M-V": -3.75}, {"member": "1", "note": "Its own record lists a doubt. Its largest rise ends at a product far above its lowest.", "r²SCAN+rVV10": 1.11, "HSE06-D3(BJ)": 1.12, "rev-vdW-DF2": 0.89, "RPBE": -0.34, "ωB97M-V": 1.14}], "agreement": {"margin": 0.03, "all methods but RPBE": {"on_each_member's_sign": {"agree": 2, "disagree": 0}, "on_each_pair's_order": {"agree": 1, "disagree": 0}}, "all methods": {"on_each_member's_sign": {"agree": 1, "disagree": 1}, "on_each_pair's_order": {"agree": 1, "disagree": 0}}, "HSE06-D3(BJ) against r²SCAN+rVV10": {"on_each_member's_sign": {"agree": 2, "disagree": 0}, "on_each_pair's_order": {"agree": 1, "disagree": 0}, "mean_difference": -0.075, "mean_absolute_difference_as_percent_of_the_mean_size": 3.6, "mean_absolute_difference_in_changes_between_members_as_percent_of_their_mean_size": 3.6}, "rev-vdW-DF2 against r²SCAN+rVV10": {"on_each_member's_sign": {"agree": 2, "disagree": 0}, "on_each_pair's_order": {"agree": 1, "disagree": 0}, "mean_difference": 0.17, "mean_absolute_difference_as_percent_of_the_mean_size": 16.7, "mean_absolute_difference_in_changes_between_members_as_percent_of_their_mean_size": 16.7}, "ωB97M-V against r²SCAN+rVV10": {"on_each_member's_sign": {"agree": 2, "disagree": 0}, "on_each_pair's_order": {"agree": 1, "disagree": 0}, "mean_difference": -0.08, "mean_absolute_difference_as_percent_of_the_mean_size": 4.7, "mean_absolute_difference_in_changes_between_members_as_percent_of_their_mean_size": 4.7}, "RPBE against r²SCAN+rVV10": {"on_each_member's_sign": {"agree": 1, "disagree": 1}, "on_each_pair's_order": {"agree": 1, "disagree": 0}, "mean_difference": 0.6, "mean_absolute_difference_as_percent_of_the_mean_size": 87.8, "mean_absolute_difference_in_changes_between_members_as_percent_of_their_mean_size": 87.8}}}]}